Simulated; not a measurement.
{"material": "amorphous Er₀.₅Mg₀.₅O₀.₉₁N₀.₂₃ on monolayer WSe₂", "family": "amorphous insulators on monolayer channels", "design": {"channel": "WSe2", "host": "Er", "guest": "Mg", "share": 0.5, "nitrogen": 0.2}, "what": "one cell of amorphous Er₀.₅Mg₀.₅O₀.₉₁N₀.₂₃", "formula": "Er26Mg26N12O47", "method": "Quenched from the melt with the learned potential PET-MAD, which also gave the vibrations, and relaxed with its cell in r²SCAN (our DFT code). The gap with vibrations is from one snapshot, so its difference from the gap at rest is noisy. A gap is at Γ. It passes over one filled level for every 20 anions, and up to as many empty ones that are spread over fewer than ten atoms. The optical permittivity is from r²SCAN in VASP.", "check_against_measurements": {"summary": "This method failed its check, against 20 barriers for holes by photoemission on MoS₂ and WS₂ of one or more layers. A change of insulator was 1.31 eV off (root mean square), where 0.5 was allowed and predicting no change gives 1.28. The values were 1.0 eV off, and the worst, one each of TiO₂ and ZnO, 2.5 eV. Three changes of channel on silica were 0.95 eV off, against 0.57. Six conduction edges by internal photoemission were from 0.4 eV too low to 1.4 eV too high. These figures are from before hydrogen was tethered to the anions in the melt. The channel's gap, which the barrier for electrons subtracts, is unchecked, as are the density, the permittivity and the bonds.", "properties": {}}, "known_limit": "Where our DFT code holds a lanthanide's 4f shell in the core, it uses pslibrary's PAW files with an added f projector. That projector was set by agreement with VASP, so a repeat in VASP isn't wholly independent.", "caveats": ["The learned potential treated Er as Y. DFT has Er with its 4f shell in the core, so the edges leave out any 4f levels.", "By our own rule, a cell is partly crystallised if its cations' strongest Bragg peak is over half a perfect crystal's. Glassy ones have 0.15 to 0.4 of it, and some lie between.", "The hybrid's gaps of these glasses can miss those of real films by about 2 eV either way. Silica's is 9.9 eV against a measured 8.9 (Afanas'ev and Stesmans, 2000)."], "quench_ps": 13.8, "partly_crystallised": false, "density_g_cm3": 6.448, "optical_permittivity_zz": 3.881, "gap_ev": {"r2scan": 2.327, "hse06": 3.052, "dielectric_dependent_pbe0": 3.825, "dielectric_dependent_pbe0_with_vibrations": 3.696}, "cations": {"Er": {"anions_around": 5.731, "median_bond_angstrom": 2.266}, "Mg": {"anions_around": 4.192, "median_bond_angstrom": 2.031}}, "largest_force_left_ev_angstrom": 0.047, "structure_from_learned_potential": {"lattice_angstrom": [[11.663, 0.0, 0.0], [0.0, 11.663, 0.0], [0.0, 0.0, 11.663]], "sites_fractional": [["Er", 0.5873, 0.8553, 0.5722], ["O", 0.2249, 0.7276, 0.3595], ["Mg", 0.7976, 0.9645, 0.7133], ["Mg", 0.2897, 0.2077, 0.5029], ["Mg", 0.5309, 0.6075, 0.0907], ["Er", 0.3793, 0.905, 0.0464], ["Er", 0.4612, 0.0791, 0.3527], ["O", 0.7423, 0.535, 0.5816], ["O", 0.4283, 0.7512, 0.1518], ["N", 0.8773, 0.081, 0.4334], ["O", 0.7958, 0.3744, 0.8518], ["Er", 0.0727, 0.1078, 0.4223], ["Mg", 0.7182, 0.4222, 0.7075], ["O", 0.4161, 0.5447, 0.9838], ["O", 0.6352, 0.1431, 0.8866], ["N", 0.635, 0.0129, 0.6643], ["O", 0.0473, 0.7572, 0.8223], ["Mg", 0.9263, 0.2837, 0.8033], ["O", 0.9295, 0.7817, 0.3031], ["Er", 0.2967, 0.4457, 0.3725], ["O", 0.9884, 0.9708, 0.05], ["N", 0.1462, 0.1829, 0.6098], ["Er", 0.3435, 0.6261, 0.5953], ["Er", 0.0419, 0.3658, 0.2297], ["O", 0.649, 0.4112, 0.3496], ["O", 0.6999, 0.9055, 0.1795], ["O", 0.4648, 0.9873, 0.1957], ["O", 0.5696, 0.4232, 0.8027], ["O", 0.1218, 0.7498, 0.1049], ["O", 0.3562, 0.5494, 0.7589], ["Er", 0.2662, 0.6628, 0.1946], ["Mg", 0.5793, 0.9912, 0.8339], ["Mg", 0.5989, 0.6033, 0.5488], ["O", 0.2037, 0.513, 0.5292], ["O", 0.2606, 0.7994, 0.6182], ["Er", 0.0904, 0.3605, 0.5758], ["Er", 0.6988, 0.8125, 0.0152], ["Mg", 0.8862, 0.7694, 0.8588], ["Mg", 0.2494, 0.21, 0.2667], ["N", 0.404, 0.2466, 0.6377], ["N", 0.1999, 0.3047, 0.1217], ["O", 0.6328, 0.6486, 0.2335], ["Mg", 0.7701, 0.4544, 0.2313], ["Er", 0.1257, 0.8884, 0.9418], ["O", 0.8665, 0.8365, 0.6293], ["O", 0.4073, 0.015, 0.7717], ["Er", 0.0722, 0.839, 0.6511], ["Er", 0.5291, 0.3408, 0.5101], ["Er", 0.6072, 0.0751, 0.1003], ["Mg", 0.7812, 0.6923, 0.3105], ["O", 0.0676, 0.9166, 0.4779], ["Er", 0.3688, 0.3739, 0.0631], ["N", 0.7831, 0.9068, 0.8779], ["O", 0.1607, 0.3056, 0.3923], ["Mg", 0.4043, 0.3817, 0.7656], ["Er", 0.6453, 0.3146, 0.9569], ["Er", 0.0476, 0.6435, 0.3924], ["O", 0.6322, 0.1472, 0.2794], ["Er", 0.8069, 0.536, 0.9652], ["O", 0.8851, 0.7102, 0.0296], ["O", 0.867, 0.6116, 0.792], ["Mg", 0.9687, 0.828, 0.1445], ["Mg", 0.5235, 0.5882, 0.8312], ["O", 0.6364, 0.6457, 0.9529], ["N", 0.1467, 0.9775, 0.7689], ["O", 0.1471, 0.5565, 0.9267], ["O", 0.2322, 0.0185, 0.0295], ["N", 0.4626, 0.5265, 0.4775], ["O", 0.4022, 0.5098, 0.218], ["N", 0.8692, 0.1309, 0.7335], ["O", 0.6889, 0.2837, 0.6071], ["O", 0.6989, 0.7794, 0.436], ["Mg", 0.2961, 0.6247, 0.8987], ["Mg", 0.5612, 0.2967, 0.2538], ["O", 0.0495, 0.3924, 0.7651], ["Mg", 0.8083, 0.4337, 0.45], ["Mg", 0.305, 0.8853, 0.7583], ["Mg", 0.0996, 0.1185, 0.0792], ["O", 0.1407, 0.5293, 0.2705], ["O", 0.7741, 0.1606, 0.0752], ["Mg", 0.8366, 0.1977, 0.557], ["Mg", 0.5375, 0.5359, 0.3206], ["O", 0.9709, 0.4629, 0.0611], ["O", 0.2997, 0.3113, 0.8825], ["O", 0.5489, 0.928, 0.9816], ["O", 0.0344, 0.16, 0.2357], ["O", 0.5328, 0.6979, 0.668], ["O", 0.6934, 0.4463, 0.0846], ["O", 0.9164, 0.3447, 0.5385], ["Er", 0.8728, 0.898, 0.4455], ["Er", 0.8664, 0.0717, 0.9418], ["O", 0.0106, 0.652, 0.583], ["N", 0.2658, 0.0724, 0.3808], ["Mg", 0.0395, 0.6171, 0.0435], ["N", 0.4662, 0.9043, 0.4393], ["Er", 0.5572, 0.8287, 0.2781], ["O", 0.8646, 0.3313, 0.2869], ["Er", 0.0507, 0.5782, 0.7602], ["Er", 0.2686, 0.1502, 0.772], ["Mg", 0.8448, 0.6621, 0.6273], ["Er", 0.8308, 0.1564, 0.2615], ["N", 0.4134, 0.2792, 0.3636], ["O", 0.8702, 0.5552, 0.3439], ["O", 0.5159, 0.2612, 0.0915], ["O", 0.0217, 0.2005, 0.931], ["Er", 0.2682, 0.889, 0.4422], ["Mg", 0.4855, 0.0948, 0.6482], ["O", 0.3005, 0.7957, 0.9035], ["Mg", 0.0358, 0.0942, 0.7069], ["Er", 0.1187, 0.3632, 0.951], ["Mg", 0.6961, 0.1692, 0.731]]}, "structure_after_r2scan": {"lattice_angstrom": [[11.442, 0.196, -0.148], [0.196, 11.722, 0.15], [-0.148, 0.15, 11.337]], "sites_fractional": [["Er", 0.5947, 0.8473, 0.5707], ["O", 0.2311, 0.7133, 0.3751], ["Mg", 0.7973, 0.9656, 0.707], ["Mg", 0.2841, 0.2083, 0.5118], ["Mg", 0.5592, 0.578, 0.0778], ["Er", 0.3841, 0.9136, 0.0419], ["Er", 0.468, 0.076, 0.3627], ["O", 0.7344, 0.5501, 0.5727], ["O", 0.4148, 0.7738, 0.1677], ["N", 0.8816, 0.0837, 0.441], ["O", 0.7857, 0.3761, 0.8489], ["Er", 0.077, 0.107, 0.4278], ["Mg", 0.724, 0.4209, 0.69], ["O", 0.439, 0.5334, 0.9502], ["O", 0.6399, 0.1381, 0.8931], ["N", 0.6256, 0.0103, 0.6602], ["O", 0.0569, 0.7563, 0.8247], ["Mg", 0.9252, 0.2896, 0.7875], ["O", 0.9362, 0.7776, 0.305], ["Er", 0.2918, 0.4356, 0.3497], ["O", 0.994, 0.9693, 0.0477], ["N", 0.1349, 0.1875, 0.6131], ["Er", 0.3017, 0.6247, 0.5617], ["Er", 0.0402, 0.3613, 0.2318], ["O", 0.6461, 0.416, 0.349], ["O", 0.7121, 0.9109, 0.1806], ["O", 0.4663, 0.0008, 0.195], ["O", 0.5482, 0.4622, 0.7193], ["O", 0.1271, 0.7548, 0.1067], ["O", 0.276, 0.5537, 0.7368], ["Er", 0.272, 0.6701, 0.1989], ["Mg", 0.5918, 0.9823, 0.8387], ["Mg", 0.5669, 0.58, 0.5879], ["O", 0.1802, 0.505, 0.4914], ["O", 0.2632, 0.8044, 0.6126], ["Er", 0.0818, 0.3636, 0.5775], ["Er", 0.7096, 0.8072, 0.0216], ["Mg", 0.8924, 0.7653, 0.858], ["Mg", 0.2545, 0.2049, 0.2686], ["N", 0.3958, 0.2459, 0.6507], ["N", 0.2097, 0.3152, 0.1327], ["O", 0.6351, 0.6526, 0.2293], ["Mg", 0.7696, 0.4592, 0.2339], ["Er", 0.1309, 0.8823, 0.9411], ["O", 0.8701, 0.838, 0.6238], ["O", 0.4043, 0.0111, 0.7936], ["Er", 0.076, 0.8383, 0.648], ["Er", 0.5119, 0.3431, 0.5288], ["Er", 0.6139, 0.0689, 0.1063], ["Mg", 0.7856, 0.6937, 0.3137], ["O", 0.0729, 0.9194, 0.4718], ["Er", 0.3731, 0.3763, 0.0554], ["N", 0.7843, 0.9053, 0.8785], ["O", 0.1537, 0.3021, 0.3916], ["Mg", 0.3798, 0.3968, 0.7594], ["Er", 0.6757, 0.2968, 0.9828], ["Er", 0.0502, 0.6326, 0.3907], ["O", 0.6385, 0.1445, 0.2842], ["Er", 0.8168, 0.535, 0.9566], ["O", 0.8898, 0.7034, 0.0368], ["O", 0.8777, 0.6115, 0.7918], ["Mg", 0.9723, 0.8261, 0.1439], ["Mg", 0.5397, 0.6036, 0.8224], ["O", 0.652, 0.6488, 0.9461], ["N", 0.1457, 0.9726, 0.7671], ["O", 0.1585, 0.5496, 0.9535], ["O", 0.2362, 0.0325, 0.0045], ["N", 0.4404, 0.5257, 0.4733], ["O", 0.4062, 0.5131, 0.2013], ["N", 0.8621, 0.1293, 0.7364], ["O", 0.6806, 0.2816, 0.6], ["O", 0.7086, 0.7985, 0.425], ["Mg", 0.2986, 0.6236, 0.8965], ["Mg", 0.56, 0.2955, 0.2655], ["O", 0.0522, 0.3993, 0.769], ["Mg", 0.7996, 0.4362, 0.4548], ["Mg", 0.3136, 0.8778, 0.7576], ["Mg", 0.0952, 0.1108, 0.0752], ["O", 0.1297, 0.5376, 0.243], ["O", 0.7824, 0.1679, 0.0763], ["Mg", 0.8326, 0.1991, 0.5597], ["Mg", 0.5343, 0.5447, 0.3246], ["O", 0.9663, 0.4516, 0.0623], ["O", 0.2954, 0.3141, 0.8881], ["O", 0.5573, 0.9221, 0.9911], ["O", 0.0339, 0.1607, 0.2323], ["O", 0.5227, 0.7108, 0.6797], ["O", 0.6928, 0.4542, 0.0809], ["O", 0.8979, 0.3537, 0.5783], ["Er", 0.8771, 0.9005, 0.4382], ["Er", 0.8656, 0.0694, 0.9354], ["O", 0.0255, 0.6546, 0.5864], ["N", 0.2712, 0.0711, 0.3897], ["Mg", 0.0503, 0.6016, 0.0779], ["N", 0.4685, 0.8968, 0.4362], ["Er", 0.562, 0.8337, 0.2763], ["O", 0.8649, 0.3307, 0.301], ["Er", 0.0763, 0.5793, 0.769], ["Er", 0.2588, 0.1376, 0.8051], ["Mg", 0.8525, 0.6596, 0.6234], ["Er", 0.8341, 0.1611, 0.2684], ["N", 0.4116, 0.2753, 0.3686], ["O", 0.8758, 0.5516, 0.3467], ["O", 0.5248, 0.2666, 0.0929], ["O", 0.0268, 0.1987, 0.9254], ["Er", 0.272, 0.8862, 0.4368], ["Mg", 0.4678, 0.0875, 0.658], ["O", 0.308, 0.7922, 0.9112], ["Mg", 0.0311, 0.0911, 0.706], ["Er", 0.1171, 0.3614, 0.9571], ["Mg", 0.6827, 0.167, 0.7278]]}, "run_times": ["r²SCAN and HSE06 on the channel in our DFT code, 2 runs (3 to 12 atoms): 24 to 45 s each on 16 vCPUs (AMD EPYC, Intel Xeon).", "melt, quench and vibrations of the glass with PET-MAD, 6 runs (111 atoms): 1,550 to 1,617 s each on 4 vCPUs (AMD EPYC).", "r²SCAN relaxation of the glass in our DFT code, 6 runs (111 atoms): 179 to 303 s each on 16 vCPUs (AMD EPYC, Intel Xeon).", "levels of the glass in our DFT code, once with HSE06 and twice with dielectric-dependent PBE0, 6 runs (111 atoms): 250 to 359 s each on 16 vCPUs (AMD EPYC).", "melt and quench of the film with PET-MAD, 16 runs (144 atoms): 1,059 to 2,500 s each on 4 vCPUs (AMD EPYC, Intel Xeon).", "relaxation of the sheet on the film with PET-MAD and D3, 16 runs (180 atoms): 201 to 595 s each on 4 vCPUs (AMD EPYC, Intel Xeon).", "r²SCAN+rVV10 relaxation of the stack in our DFT code, 16 runs (180 atoms): 109 to 325 s each on 16 vCPUs (AMD EPYC, Intel Xeon)."]}